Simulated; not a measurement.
{"material": "amorphous Si₇₇B₁₂Zr₁₁ oxide", "family": "silicate glasses and oxynitrides", "design": {"base": "Si", "second": "Zr", "second_percent": 11, "third": "B", "third_percent": 12, "fourth": null, "fourth_percent": 0, "nitrogen": 0}, "nominal_atomic_percent": {"B": 4.08, "O": 65.99, "Si": 26.19, "Zr": 3.74}, "method": "One cell of this glass, which learned potentials quenched from the melt and DFT then relaxed. One cell's values scatter about the glass's. Springs kept the hot anions from pairing. So fast a quench leaves more disorder than a real glass has, and the composition may really crystallise or unmix. VASP then calculated the cells in r²SCAN+rVV10 at one k-point, without spin. A cell counts as relaxed if no force is over 0.15 eV/Å. A learned potential proposes how the ions follow a strain or a field, and directions in which it slides are pinned. That can leave one cell's modulus a fifth too high. The moduli are Voigt's averages, an upper bound. Neighbours are counted within 1.32 times the cation's usual distance to its three nearest anions, and their means are over the cations. The mean bond length averages each kind of bond's median. The formation energy is from the elements' crystals and molecules, whose runs had their own cutoff and k-meshes, with no correction. The electrons' responses are plain r²SCAN's. The spectrum is of independent electrons on a finer mesh, with the empty bands raised by HSE06's shift. Tauc's line is fitted where α is 30,000 to 200,000 per cm, and no gap is given where it ends well below the cells' lowest transitions. The index is at 633 nm, from ε∞ in a finite field, with that spectrum's dispersion.", "check_against_measurements": {"summary": "Against measurements on dense films and bulk glasses of oxides and oxynitrides, this method's mean error, and its root-mean-square error in a change, were: density 1% low and 5% (45 cases); Young's modulus 18% low and 21% (29 cases); index 1% high and 3% (34 cases); dielectric constant κ 3% low and 37% (76 cases); Tauc gap 13% low and 23% (31 cases, and 1 with no value). Over amorphous materials of all sorts, they were 1% high and 2% for 50 bond lengths, and 1% high and 13% for 53 coordination numbers. No formation energy or thermal conductivity was compared.", "properties": {"density": {"bar": "met", "least_change_taken_as_resolved": "12%"}, "Young's modulus": {"bar": "missed, with an error in a change of 21% (23% among films), against a bar of 11% and 64% for predicting no change", "least_change_taken_as_resolved": "26%"}, "refractive index": {"bar": "missed, with an error in a change of 4.1% among films, against a bar of 3.5% and 19% for predicting no change", "least_change_taken_as_resolved": "7%"}, "dielectric constant κ": {"bar": "missed, with an error in a change of 37% (45% among films), against a bar of 15% and 90% for predicting no change", "least_change_taken_as_resolved": "45%"}, "Tauc gap": {"bar": "missed, with an error in a change of 23%, against a bar of 9% and 39% for predicting no change", "least_change_taken_as_resolved": "26%"}, "mean bond length": {"bar": "missed, with an error in a change of 2.7% among films, against a bar of 2% and 22% for predicting no change", "least_change_taken_as_resolved": "4%"}, "mean coordination number": {"bar": "missed, with an error in a change of 13% (15% among films), against a bar of 10% and 69% for predicting no change", "least_change_taken_as_resolved": "17%"}}}, "atoms_in_the_cell": {"B": 4, "O": 66, "Si": 26, "Zr": 4}, "density_g_per_cm3": 2.46, "youngs_modulus_gpa": 60.278, "mean_coordination": 4.0, "mean_bond_length_angstrom": 1.653, "formation_energy_ev_per_atom": -2.985, "bulk_modulus_gpa": 46.078, "shear_modulus_gpa": 23.51, "failures": [], "structure_from_the_learned_potential": {"cubic_cell_side_angstrom": 11.411, "positions_angstrom": {"B": [[9.418, 2.919, 3.22], [8.422, 1.955, 6.308], [8.248, 2.979, 10.684], [4.196, 4.171, 6.697]], "O": [[1.421, 5.733, 0.88], [4.29, 7.342, 7.691], [6.619, 8.682, 4.252], [10.696, 2.543, 2.92], [2.542, 3.026, 0.956], [8.61, 1.351, 5.085], [9.483, 5.47, 6.204], [7.119, 10.554, 6.11], [7.142, 5.354, 4.931], [4.367, 0.7, 5.245], [0.079, 5.042, 10.176], [5.222, 4.505, 7.473], [5.294, 5.868, 10.637], [1.13, 1.038, 1.749], [9.786, 7.397, 7.952], [8.415, 1.138, 7.398], [3.846, 2.46, 3.229], [2.008, 2.323, 8.284], [2.548, 5.75, 9.77], [8.388, 6.761, 2.83], [6.819, 11.078, 8.68], [10.894, 2.976, 8.654], [8.35, 2.179, 2.697], [0.84, 7.57, 10.511], [3.515, 7.134, 0.757], [8.194, 3.286, 6.394], [0.239, 2.567, 11.164], [4.102, 0.361, 7.904], [9.032, 9.526, 4.726], [8.415, 1.624, 10.76], [0.063, 1.121, 6.881], [4.337, 7.073, 4.95], [10.724, 7.626, 5.486], [0.668, 0.756, 4.318], [0.503, 5.995, 7.148], [4.356, 3.463, 9.82], [9.044, 9.95, 7.871], [2.335, 0.968, 10.777], [0.764, 3.545, 6.345], [6.984, 3.528, 10.669], [10.322, 11.378, 2.472], [0.018, 9.541, 0.803], [6.226, 2.183, 4.244], [7.627, 8.284, 9.314], [2.342, 7.99, 5.788], [7.426, 10.059, 11.328], [2.976, 4.79, 7.137], [10.313, 7.182, 0.814], [11.256, 10.164, 5.875], [11.279, 9.14, 3.433], [5.538, 8.345, 11.113], [5.092, 3.449, 1.086], [7.238, 11.194, 3.556], [9.318, 3.798, 10.609], [9.226, 3.984, 4.037], [7.827, 7.447, 0.357], [9.092, 9.135, 1.952], [4.185, 3.309, 5.647], [10.04, 8.888, 10.099], [5.329, 1.426, 10.771], [2.318, 7.217, 3.059], [2.192, 11.143, 6.237], [1.927, 5.509, 4.929], [5.725, 6.624, 1.889], [4.354, 9.636, 6.29], [3.421, 4.974, 2.438]], "Si": [[11.025, 8.295, 11.243], [7.117, 8.548, 10.841], [11.408, 1.093, 2.889], [3.921, 8.08, 6.322], [3.787, 11.162, 6.436], [4.65, 2.156, 4.609], [10.571, 9.101, 4.892], [7.551, 1.346, 3.84], [10.47, 6.62, 6.715], [1.53, 1.874, 0.438], [5.089, 6.946, 0.425], [0.699, 0.1, 5.797], [8.466, 4.54, 5.367], [3.717, 3.455, 1.961], [10.861, 3.571, 10.167], [0.57, 2.485, 7.567], [2.643, 6.256, 1.784], [7.494, 9.972, 4.63], [1.262, 6.009, 10.68], [7.875, 11.004, 7.461], [10.548, 9.816, 2.146], [5.458, 3.097, 10.969], [1.506, 4.969, 6.398], [9.138, 8.608, 8.785], [8.906, 7.561, 1.548], [2.666, 6.912, 4.594]], "Zr": [[6.567, 6.797, 3.669], [3.484, 1.607, 9.317], [4.296, 5.679, 8.901], [7.002, 0.317, 10.478]]}}, "structure_relaxed_by_dft": {"cubic_cell_side_angstrom": 11.399, "positions_angstrom": {"B": [[9.408, 2.932, 3.223], [8.416, 1.956, 6.317], [8.238, 2.976, 10.645], [4.202, 4.15, 6.678]], "O": [[1.411, 5.726, 0.875], [4.29, 7.318, 7.686], [6.596, 8.675, 4.254], [10.692, 2.561, 2.937], [2.551, 3.024, 0.931], [8.619, 1.354, 5.09], [9.471, 5.472, 6.208], [7.102, 10.546, 6.112], [7.112, 5.353, 4.959], [4.368, 0.682, 5.216], [0.076, 5.052, 10.146], [5.232, 4.481, 7.451], [5.297, 5.848, 10.632], [1.124, 1.055, 1.749], [9.794, 7.399, 7.945], [8.39, 1.135, 7.405], [3.857, 2.45, 3.208], [2.003, 2.328, 8.277], [2.554, 5.741, 9.763], [8.381, 6.757, 2.844], [6.794, 11.055, 8.692], [10.873, 2.984, 8.633], [8.347, 2.178, 2.695], [0.851, 7.578, 10.502], [3.51, 7.126, 0.755], [8.191, 3.288, 6.405], [0.239, 2.582, 11.144], [4.126, 0.377, 7.878], [9.017, 9.5, 4.732], [8.409, 1.615, 10.709], [0.052, 1.113, 6.883], [4.329, 7.059, 4.946], [10.726, 7.605, 5.472], [0.666, 0.755, 4.321], [0.514, 5.98, 7.145], [4.342, 3.469, 9.792], [9.031, 9.945, 7.871], [2.319, 0.956, 10.755], [0.767, 3.53, 6.324], [6.971, 3.522, 10.63], [10.302, 11.381, 2.479], [0.019, 9.552, 0.804], [6.233, 2.185, 4.254], [7.624, 8.258, 9.303], [2.332, 7.973, 5.791], [7.436, 10.037, 11.324], [2.979, 4.776, 7.127], [10.315, 7.185, 0.822], [11.246, 10.144, 5.875], [11.265, 9.135, 3.427], [5.533, 8.332, 11.098], [5.094, 3.46, 1.077], [7.239, 11.184, 3.558], [9.303, 3.802, 10.585], [9.188, 3.992, 4.04], [7.825, 7.43, 0.362], [9.079, 9.13, 1.952], [4.167, 3.289, 5.628], [10.026, 8.89, 10.098], [5.302, 1.431, 10.76], [2.306, 7.216, 3.055], [2.194, 11.14, 6.235], [1.925, 5.497, 4.918], [5.718, 6.616, 1.89], [4.348, 9.62, 6.283], [3.414, 4.97, 2.433]], "Si": [[11.021, 8.3, 11.235], [7.115, 8.529, 10.83], [11.395, 1.106, 2.894], [3.915, 8.064, 6.321], [3.789, 11.15, 6.419], [4.651, 2.143, 4.593], [10.56, 9.084, 4.889], [7.559, 1.348, 3.847], [10.471, 6.611, 6.712], [1.524, 1.875, 0.426], [5.083, 6.934, 0.425], [0.696, 0.096, 5.799], [8.446, 4.545, 5.38], [3.716, 3.453, 1.947], [10.845, 3.58, 10.144], [0.563, 2.48, 7.556], [2.631, 6.252, 1.782], [7.481, 9.96, 4.632], [1.261, 6.01, 10.661], [7.853, 10.991, 7.47], [10.532, 9.82, 2.145], [5.448, 3.106, 10.944], [1.513, 4.953, 6.387], [9.136, 8.602, 8.78], [8.902, 7.552, 1.556], [2.66, 6.904, 4.588]], "Zr": [[6.558, 6.785, 3.673], [3.479, 1.597, 9.303], [4.305, 5.649, 8.891], [6.983, 0.312, 10.49]]}}, "run_times": ["melt and quench on the learned potential PET-MAD-S 1.6 (with VASP's single points, to correct its pressure), 6 runs (97 to 100 atoms): 3,748 to 6,854 s each on 4 vCPUs (Intel Xeon).", "r²SCAN+rVV10 relaxation in VASP, 6 runs (97 to 100 atoms): 265 to 784 s each on 16 vCPUs (AMD EPYC, Intel Xeon).", "r²SCAN response to a field in VASP, 4 runs (97 to 100 atoms): 851 to 1,855 s each on 16 vCPUs (AMD EPYC, Intel Xeon).", "r²SCAN response to a field in VASP (again, by damped steps, as the Born charges had missed their sum rule), 2 runs (97 to 100 atoms): 933 to 2,198 s each on 16 vCPUs (AMD EPYC, Intel Xeon).", "r²SCAN+rVV10 force constants in VASP, 4 runs (97 to 100 atoms): 381 to 684 s each on 16 vCPUs (AMD EPYC, Intel Xeon).", "r²SCAN+rVV10 elastic constants in VASP, 6 runs (97 to 100 atoms): 703 to 1,131 s each on 16 vCPUs (AMD EPYC, Intel Xeon).", "HSE06 levels in VASP, 4 runs (97 to 100 atoms): 120 to 154 s each on 16 vCPUs (AMD EPYC).", "r²SCAN optical spectrum in VASP, 4 runs (97 to 100 atoms): 404 to 888 s each on 16 vCPUs (AMD EPYC, Intel Xeon)."]}